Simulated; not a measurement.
{"formula": "La2RhAu3Sn4", "space_group": "P-4m2", "property": "orbital make-up of the electronic states", "method": {"name": "r²SCAN, with Löwdin's projections of the states", "program": "our DFT code", "known_error": "In our tests on 61 crystals, our DFT code and VASP agreed within 0.05 eV on a centre and 1 point on a share nine times in ten, but another choice of orbitals often changes a share by 10 to 60% of itself, and typically moves a centre by 0.1 eV, or by 0.3 for an early metal's d and 0.7 for a metal's p."}, "notes": ["Our DFT code projects the states on free atoms' orbitals, made orthogonal by Löwdin's method, and our own script averages over energy, so counts and shares are approximate.", "A shell's centre is the mean energy of the middle 80% of its filled states, over all its element's atoms, and its marks are the means around their 10% and 90% points. Its count includes its share of the bonds, so a formally empty shell has one too.", "Energies are from the Fermi level, and states are counted down to −12 eV, or −17 for La 5d, Sn 5s and Sn 5p. A shell may have gaps between its marks, so its centre is a mean and needn't be a level. Weight in a distant band can pull a mark far out, and the centre too.", "Densities of states are of both spins, and are converged to about 5%, except beside narrow peaks and in dips. Those at the Fermi level are averaged over about 0.1 eV, so beside a steep edge they take in its tail.", "The rest of the states lies in shells that aren't named, such as most elements' outer s, or in no orbital, as between the atoms. Most metals' empty p shells aren't projected on, so their neighbours' counts and shares take in part of that weight.", "The d shell of La is wide enough to take in part of the neighbours' states, so its weight in the filled states and at the Fermi level can be too high.", "The f shell of La is empty in the free atom, so its count is mixed in from other states, and its weight in the filled states and at the Fermi level depends much on the projection.", "These states are calculated without spin–orbit coupling, which would split Au 5d and Sn 5p."], "structure": {"cell": {"a": 4.621, "c": 11.183}, "sites": [["La", "2g", 0, 0.5, 0.2318], ["Rh", "1a", 0, 0, 0], ["Au", "1b", 0.5, 0.5, 0], ["Au", "2g", 0, 0.5, 0.6409], ["Sn", "1c", 0.5, 0.5, 0.5], ["Sn", "1d", 0, 0, 0.5], ["Sn", "2g", 0, 0.5, 0.8783]], "relaxed_in": "r²SCAN", "starting_structure": "a calculated one from the Alexandria database"}, "values": {"filled_shells": {"La 5d": {"electrons_per_atom": 2.1, "centre_eV": -2.31, "lower_mark_eV": -7.0, "upper_mark_eV": -0.3}, "La 4f": {"electrons_per_atom": 0.2, "centre_eV": -1.66, "lower_mark_eV": -5.2, "upper_mark_eV": -0.2}, "Rh 4d": {"electrons_per_atom": 8.5, "centre_eV": -2.02, "lower_mark_eV": -3.5, "upper_mark_eV": -0.6}, "Au 5d": {"electrons_per_atom": 9.6, "centre_eV": -5.34, "lower_mark_eV": -6.3, "upper_mark_eV": -3.8}, "Sn 5s": {"electrons_per_atom": 1.5, "centre_eV": -7.72, "lower_mark_eV": -10.0, "upper_mark_eV": -2.5}, "Sn 5p": {"electrons_per_atom": 2.8, "centre_eV": -3.29, "lower_mark_eV": -6.7, "upper_mark_eV": -0.7}}, "states_at_the_fermi_level_per_eV_per_atom": 0.51, "mean_states_per_eV_per_atom_in_ranges_from_the_fermi_level": {"−1.5 to 0 eV": 0.57, "−0.3 to 0 eV": 0.57, "0 to 0.3 eV": 0.44, "0 to 1.5 eV": 0.47}, "shares_at_the_fermi_level_percent": {"La 5d": 31, "Sn 5p": 28, "Rh 4d": 17, "Au 5d": 6, "Sn 5s": 5, "La 4f": 4, "the rest": 8}, "states_at_the_fermi_level_per_eV_per_atom_of_its_element": {"La 5d": 0.79, "La 4f": 0.11, "Rh 4d": 0.88, "Au 5d": 0.1, "Sn 5s": 0.066, "Sn 5p": 0.36}}, "ground_state": {"method": "r²SCAN", "program": "our DFT code", "energy_above_hull_meV_per_atom": 53, "magnetic_order": "none"}, "notes_on_the_results": {"notes": ["Within 1.5 eV of the Fermi level the density of states, per eV and atom and averaged over about 0.1 eV, is highest (1.77) at the upper end of that range. Within 1.5 eV of the Fermi level it is lowest (0.14) at +0.90 eV."]}, "run_times": {"this_property": ["Our DFT code, r²SCAN single point with density of states (10 atoms, 256 k-points, 1,176-point k-mesh for the density of states): 55 s on 16 vCPUs (Intel Xeon)."]}}